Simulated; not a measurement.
{"formula": "MnGa2TeO8", "space_group": "Cmmm", "property": "band gap and magnetic moments under pressure", "method": {"name": "r²SCAN+U (U = 1.7 eV on Mn), from cells of slightly less and more volume with the shape and atoms relaxed, at 0 K", "program": "dft", "known_error": "In our tests of r²SCAN on nine mostly stiff crystals without moments, the gap's dE/d ln V was on average 1.0 eV from the measured one and its dE/dP 7 meV per GPa, though a soft crystal's error per GPa can be many times that, and those tests say nothing of a magnet's slopes."}, "notes": ["The slopes leave out spin–orbit coupling, which can change them.", "The remaining notes are on the crystal's structure and ground state.", "In our tests on oxides, the gap in r²SCAN with a U missed measured ones by 0.5 eV on average, and was about as often too wide as too narrow.", "r²SCAN+U can choose the wrong magnetic order, or give one to a crystal that really has none."], "structure": {"cell": {"a": 6.274, "b": 6.585, "c": 5.929}, "sites": [["Mn", "2a", 0, 0, 0], ["Ga", "4l", 0, 0.5, 0.2403], ["Te", "2d", 0, 0, 0.5], ["O", "4g", 0.2985, 0, 0], ["O", "4h", 0.3054, 0, 0.5], ["O", "8n", 0, 0.1883, 0.2505]], "relaxed_in": "r²SCAN+U (U = 1.7 eV on Mn)", "starting_structure": "a calculated one from the Alexandria database"}, "values": {"gap_slope_with_pressure_meV_per_GPa": 15.8, "gap_slope_with_log_volume_eV": -3.0, "least_direct_gap_slope_with_log_volume_eV": -3.14, "log_moment_slope_with_log_volume": 0.45, "hydrostatic_bulk_modulus_GPa": 190}, "ground_state": {"method": "r²SCAN+U", "program": "dft", "energy_above_hull_meV_per_atom": 32, "band_gap_eV": 1.71, "band_gap_with_spin_orbit_eV": 1.7, "magnetic_order": "antiferromagnetic"}, "notes_on_the_results": {"notes": ["With 2% less and more volume (steps of 0.02 in ln V), and the shape and atoms relaxed, in the same magnetic order, the pressure changes by +4.06 and −3.53 GPa, which is a bulk modulus of 190 GPa. Each 1% of volume changes a by 0.28%, b by 0.58% and c by 0.14%.", "The r²SCAN+U gap changes by +64 meV when squeezed and by −56 meV when stretched, so dE/d ln V is −3.00 eV and dE/dP is 15.8 meV per GPa.", "The least direct gap changes by +67 meV when squeezed and by −59 meV when stretched, so its dE/d ln V is −3.14 eV and its dE/dP is 16.5 meV per GPa.", "The integral of the spin density's size, which is 0.29 μB per atom, changes by −0.88% when squeezed and by +0.93% when stretched, so d ln m/d ln V is 0.45."]}, "run_times": {"this_property": ["r²SCAN+U relaxation in a fixed cell, 7 runs (24 atoms, 144 k-points, spin-polarised): from 24 s (2 steps) to 46 s (5 steps) on 16 vCPUs (AMD EPYC), summing to 3.7 min.", "r²SCAN+U single point with band energies, 3 runs (24 atoms, 144 k-points, bands at 41 k-points, spin-polarised): 21 to 24 s each on 16 vCPUs (AMD EPYC), summing to 69 s.", "Together these used 77 vCPU-minutes."]}}